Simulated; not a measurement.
{"formula": "TaRu", "space_group": "Pm-3m", "property": "surface energy and work function", "of": {"face": "(1 0 0)", "terminations": ["Ru, with Ta at 1.58 Å beneath it as cut", "Ta, with Ru at 1.58 Å beneath it as cut"]}, "method": {"name": "r²SCAN on a slab", "program": "dft", "known_error": "In our r²SCAN tests on four faces of Fe and Ni, work functions were 0.25 to 1.0 eV too low, and Fe's mean surface energy matched measurement; other magnets' are untested."}, "notes": ["The slab was started in the crystal's magnetic order, and no other was tried at the face.", "The surface stress is rough: in our test on one face of a metal, it went from 0.8 to 1.9 N/m with the mesh and the thickness.", "The moments are sizes, for each element's outermost atoms, however deep those lie. Each is within a sphere whose radius is about 0.4 of its atom's shortest bond, so a change in that bond at the face changes the value by that alone.", "The cut breaks 40.1 Ta–Ru (2.74 Å), 10.0 Ru–Ru (3.16 Å) and 10.0 Ta–Ta (3.16 Å) bonds per nm², for the two new faces together.", "The slab's two sides differ, so its energy and stress are their means, and any pair of numbers is in the order of the terminations.", "The slab is bare and stoichiometric. A learned potential (PET-OMat) chose its cut and starting positions, from which r²SCAN relaxed it, with its middle held. A reconstruction may have been missed, and no other thickness was tried.", "The values leave out spin–orbit coupling.", "The remaining notes are on the crystal's structure and ground state.", "A real form can lie above another if it is made at high pressure or temperature. DFT can also misrank two forms, as r²SCAN puts rutile above anatase, and hcp Co above bcc.", "The magnetic orders were compared without spin–orbit coupling, which is strong on Ru, and can change which is lowest.", "r²SCAN can give a metal moments that are too large, or that the real one lacks, and can choose the wrong order."], "caution": "The crystal's structure or ground state is in some doubt; see the notes after the results.", "values": {"mean_surface_energy_J_per_m2": 2.79, "work_function_eV": [4.06, 4.16], "mean_tensile_surface_stress_averaged_over_directions_N_per_m": 2.9, "outer_atoms_move_out_from_slab_middle_A": [{"Ru": -0.27}, {"Ta": -0.06}], "moment_within_spheres_of_topmost_atoms_μB": [{"Ru": 0.09}, {"Ru": 0.53}], "their_moment_within_spheres_in_the_crystal_μB": [{"Ru": 0.51}, {"Ru": 0.51}]}, "structure": {"cell": {"a": 3.16}, "sites": [["Ta", "1a", 0, 0, 0], ["Ru", "1b", 0.5, 0.5, 0.5]], "relaxed_in": "r²SCAN", "starting_structure": "a calculated one from the Materials Project", "slab": {"atoms": 10, "thickness_A": 15.8, "surface_cell": {"a": 3.16, "b": 3.16, "gamma": 90.0}}}, "ground_state": {"method": "r²SCAN", "program": "dft", "energy_above_hull_meV_per_atom": 98, "magnetic_order": "ferromagnetic"}, "notes_on_the_results": {"notes": ["Another cut of this face gives 2.54 J/m².", "The remaining notes are on the crystal's structure and ground state.", "The crystal lies 98 meV per atom above another structure of this formula, one from our own calculations in space group P2/m."]}, "run_times": {"this_property": ["The learned potential PET-OMat, first guess at the structure, which DFT may not use (2 atoms): 11 s on 4 vCPUs (AMD EPYC).", "The learned potential PET-OMat, screening and relaxations of candidate slabs, 3 runs (at most 96 atoms): from 20 s (1 face) to 39 s (7 faces) on 16 vCPUs (AMD EPYC), summing to 79 s.", "r²SCAN relaxation in a fixed cell, 9 runs (spin-polarised, cell with vacuum): from 25 s (14 atoms, 108 k-points, 4 steps) to 2.0 min (28 atoms, 45 k-points, 8 steps) on 16 vCPUs (AMD EPYC), summing to 7.4 min.", "r²SCAN single point, 5 runs (cell with vacuum): from 24 s (10 atoms, 324 k-points, spin-polarised) to 47 s (20 atoms, 169 k-points, spin-polarised) on 16 vCPUs (AMD EPYC), summing to 2.8 min.", "r²SCAN single point, 5 runs (spin-polarised): from 16 s (4 atoms, 3,549 k-points) to 99 s (4 atoms, 3,276 k-points) on 4 vCPUs (AMD EPYC), summing to 3.9 min.", "Together these used 3.3 vCPU-hours.", "These runs were for 5 cuts of its faces together."]}}